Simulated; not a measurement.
{"formula": "Na2PdO2", "space_group": "Immm", "property": "point defect", "of": {"defect": "interstitial Pd"}, "method": {"name": "HSE06 supercell at one k-point, with the atoms held where r²SCAN left them after a search in PBEsol, and corrected for its size", "program": "VASP 6.6.1, with our DFT code for the band gap and the permittivities, and pydefect 0.10.1 for the correction"}, "notes": ["Charges from +4 to 0 were calculated, in a supercell of 60 atoms whose images lie 9.5 Å apart. There, at one mean-value k-point, away from Γ, VASP relaxed ten defect structures with PBEsol, and then, with r²SCAN, the best at each charge that the defect held. A relaxation stops, often at its first step in the second functional, once it is predicted to gain under 4 meV more in the first or 8 meV in the second, and that gain is counted. One that runs out of steps may have up to 50 meV left. The size correction (after Kumagai and Oba) uses a static permittivity of 5.4 to 10.6 by axis.", "Each charge's spin was chosen at a k-point that splits degenerate levels, and in PBEsol unless another came close there, so a higher one may be the true one. Only its likeliest places were calculated, so a lower one may have been missed. Only the nearest neighbours are listed, so longer bonds may be left out.", "In such a compound of Pd, HSE06's gap may be too wide as well as too narrow, and the levels' depths err with it.", "The remaining notes are on the crystal's structure and ground state.", "In our tests on compounds of Rh, Ir, Pd, Pt or Au with oxygen or a halogen, the gap in r²SCAN was typically 30 to 50% narrower than HSE06's, which may itself be too wide."], "caution": "Some of these results are doubtful; see the notes after them.", "structure": {"cell": {"a": 3.071, "b": 4.549, "c": 9.63}, "sites": [["Na", "4i", 0, 0, 0.3201], ["Pd", "2a", 0, 0, 0], ["O", "4j", 0.5, 0, 0.14]], "relaxed_in": "r²SCAN", "starting_structure": "a calculated one, made by putting other elements into a structure from the Materials Project or the Crystallography Open Database and relaxing it with the learned potential PET-OMat"}, "values": {"host_band_gap_eV": 3.11, "stable_charges": [1, 0], "further_charges_may_be_stable": true, "transition_levels": [{"charges": "+1/0", "above_valence_band_eV": 0.41, "below_conduction_band_eV": 2.7}]}, "ground_state": {"method": "r²SCAN", "program": "our DFT code", "energy_above_hull_meV_per_atom": 0, "magnetic_order": "none"}, "notes_on_the_results": {"notes": ["VASP then ran HSE06 on three of the defect's structures and on the perfect cell, with the atoms held. Those are the states that were stable in r²SCAN or might become so, with any other spin that lay lowest in PBEsol but that neither of the two could hold, and the hybrid hasn't tested any other charge. The valence-band top is the perfect cell's highest level, moved by r²SCAN's step from its k-point to the true top, and the gap of 3.1 eV is HSE06's by our DFT code.", "As the Fermi level rises through the gap, the defect's charge goes from +1 to 0. (+1/0) lies 0.41 eV above the valence-band top and 2.70 eV below the conduction-band bottom. No negative state was found to be stable in the gap.", "Counting from the valence-band top, the study from r²SCAN's energies, in the same gap, has (+1/0) at 0.40 eV.", "At a charge of +1, with one unpaired electron and 64% of the atoms' spin on one Pd, it has 2 O at 2.00 Å, and 2 Na atoms have moved 0.9 to 1.2 Å away from it. At a charge of 0, it has 4 Na at 2.50 Å and 2 Pd at 2.51 Å.", "Where Pd has a partly filled d or f shell, its levels are less sure, since its structures and spins come from semilocal functionals, and a hybrid too can misplace such a shell. No run was made at a negative charge, since the search stops where PBEsol shows no level of the defect's own for more electrons, so such a state isn't ruled out."], "on_the_method": {"known_error": "This sort of defect wasn't checked systematically, but donors' levels deeper than 0.1 eV were 0.3 eV from measured ones on average, and anion vacancies' 0.5 eV."}}, "run_times": {"this_property": ["Our DFT code, r²SCAN single point (5 atoms, 135 k-points): 7 s on 4 vCPUs (Intel Xeon).", "Our DFT code, HSE06 single point with band energies (5 atoms, 135 k-points, bands at 7 k-points): 34 s on 16 vCPUs (Intel Xeon).", "Our DFT code, r²SCAN single point with band energies (5 atoms, 384 k-points, bands at 4 k-points): 8 s on 4 vCPUs (Intel Xeon).", "Our DFT code, r²SCAN DFPT Γ-point phonons, permittivity and Born charges with their ground state (5 atoms, 240 k-points, further k-points of its own for the field's response): 12 s on 16 vCPUs (Intel Xeon).", "pydefect, finite-size charge corrections, 12 runs: 2 to 3 s each on 4 vCPUs, summing to 26 s.", "Its runs, timed or not, include those on the perfect crystal, and the semilocal search for the defect's structures."]}}